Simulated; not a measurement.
{"formula": "CePtSi", "space_group": "I4_1md", "property": "phonon-limited electrical resistivity", "method": {"name": "An attempt at harmonic phonons and their coupling to each spin's electrons by linear response in PBEsol, without spin–orbit coupling", "program": "dft", "known_error": "It leaves out magnons and disorder of the spins, and in our tests it gave 0.24 to 0.79 times the measured resistivities of seven magnets that are ordered at 300 K, and Fe's current a polarisation of 21%, against 77% measured in a film (arXiv:2412.20531), but no crystal in those tests has f electrons among its bands."}, "notes": ["It's in PBEsol since we don't run r²SCAN's linear response on magnets.", "The remaining notes are on the crystal's structure and ground state.", "r²SCAN leaves the 4f electron of trivalent Ce at the Fermi level, which can make an insulator a metal. A partly filled 4f shell has several states in r²SCAN, and a calculation can end in one that is up to 0.1 eV per atom above the lowest.", "r²SCAN can give a metal moments that are too large, or that the real one lacks, and can choose the wrong order."], "caution": "The crystal's structure or ground state is in some doubt; see the notes after the results.", "values": {"resistivity_300K_microohm_cm": null}, "structure": {"cell": {"a": 4.195, "c": 14.569}, "sites": [["Ce", "4a", 0, 0, 0], ["Pt", "4a", 0, 0, 0.4127], ["Si", "4a", 0, 0, 0.5799]], "relaxed_in": "r²SCAN", "starting_structure": "a calculated one from the Materials Project"}, "ground_state": {"method": "r²SCAN", "program": "dft", "energy_above_hull_meV_per_atom": 0, "magnetic_order": "antiferromagnetic", "kind_of_order_is_decided_in_this_method": false}, "notes_on_the_results": {"notes": ["No value is given. PBEsol loses its moments, so the response would be of another state than the ground state's. Either state may be the real one. PBEsol treats the f electrons of Ce as ordinary band electrons, which is wrong where they are nearly localised.", "The remaining notes are on the crystal's structure and ground state.", "The magnetic order is undecided, since the lowest states are too close to rank with confidence."]}, "run_times": {"this_property": ["PBEsol single point (24 atoms, 18 k-points, spin-polarised): 41 s on 4 vCPUs (Intel Xeon).", "PBEsol single point (24 atoms, 200 k-points, spin-polarised): 79 s on 16 vCPUs (Intel Xeon).", "PBEsol relaxation, 2 runs (24 atoms): 51 s (200 k-points, 2 steps) and 2.3 min (80 k-points, spin-polarised, 8 steps) on 16 vCPUs (Intel Xeon).", "Together these used 75 vCPU-minutes."]}}